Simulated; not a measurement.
{"formula": "LaRuRhGa2", "space_group": "I-4m2", "property": "electric field gradients and quadrupole couplings", "method": {"name": "r²SCAN", "program": "dft", "known_error": "In our tests on 74 crystals, 83 quadrupole couplings of various elements lay typically 10% from the measured ones, and within 25% four times in five, though small ones can be far off."}, "notes": ["The gradients are for atoms at rest. Vzz is the tensor's principal value of largest size. A coupling is the size of eQVzz/h, for the isotope's tabulated quadrupole moment Q (Stone, IAEA, INDC(NDS)-0833, 2021)."], "caution": "Some of these results are doubtful; see the notes after them.", "values": {"sites": {"La": {"Vzz_1e21_V_per_m2": -15.2, "asymmetry": 0.0, "isotope": "139La", "quadrupole_coupling_size_MHz": 75.9, "highest_NQR_line_MHz": 16.3}, "Ru": {"Vzz_1e21_V_per_m2": 7.28, "asymmetry": 0.0, "isotope": "101Ru", "quadrupole_coupling_size_MHz": 80.9, "highest_NQR_line_MHz": 24.3}, "Rh": {"Vzz_1e21_V_per_m2": 9.41, "asymmetry": 0.0}, "Ga": {"Vzz_1e21_V_per_m2": -2.64, "asymmetry": 0.57, "Vzz_axis": "at right angles to c", "isotope": "69Ga", "quadrupole_coupling_size_MHz": 10.9, "highest_NQR_line_MHz": 5.74}}}, "structure": {"cell": {"a": 4.419, "c": 9.624}, "sites": [["La", "2a", 0, 0, 0], ["Ru", "2c", 0, 0.5, 0.25], ["Rh", "2d", 0, 0.5, 0.75], ["Ga", "4e", 0, 0, 0.3638]], "relaxed_in": "r²SCAN", "starting_structure": "a calculated one from the Alexandria database"}, "ground_state": {"method": "r²SCAN", "program": "dft", "energy_above_hull_meV_per_atom": 0, "magnetic_order": "none"}, "notes_on_the_results": {"notes": ["By Löwdin's projections, Ga's p orbital along the axis of Vzz holds 0.75 electrons, and the two across it 0.76 each on average. These counts move charge from anions to cations, so they compare only between sites with like neighbours, and to about 0.03 electron. In our tests an imbalance of under 0.2 electron followed the gradient poorly.", "At La, Ru and Rh, a coarser mesh of k-points may change the gradient by up to a quarter, or by 0.04 × 10²¹ V/m² where it is small."]}, "run_times": {"this_property": ["r²SCAN single point with electric field gradients, 2 runs (5 atoms): 25 s (2,025 k-points) and 53 s (4,500 k-points) on 4 vCPUs (AMD EPYC).", "r²SCAN single point (5 atoms, 972 k-points): 28 s on 4 vCPUs (AMD EPYC).", "Together these used 7.1 vCPU-minutes."]}}